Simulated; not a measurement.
{"formula": "Nb3SeCl7", "space_group": "P3m1", "property": "one free layer's structure and bands, and the energy to peel it off the crystal", "method": {"name": "r²SCAN+rVV10", "program": "dft", "known_error": "In our tests its exfoliation energies lay within the wide scatter of measurements for three crystals and 35% under the one measurement for a fourth, the gaps of 11 monolayers were on average a fifth narrower than tunnelling spectra give on a substrate (which itself narrows them), and the ionisation energies of three dichalcogenides were within 0.15 eV of the usual values on a substrate, so that with the narrow gaps their affinities came out 0.4 to 0.6 eV too large, while wide-gap BN's ionisation energy was 1.5 eV too small."}, "notes": ["A layer's two faces differ, and the crystal's layers all point one way, so the free layer's energy includes that of the field across it, which the crystal lacks.", "The layer is polar, so its ionisation energies and affinities are for its lower face and then its upper one, by the heights in its structure.", "The layer's values leave out spin–orbit coupling.", "The shortest contact between the crystal's layers is Se–Cl.", "The layer was relaxed with about 14 Å of vacuum between its images, keeping its symmetry, and wasn't tested for distortions or unstable vibrations. Its cell is converged to about 0.3% by its stress, with any steps made between relaxations in fixed cells.", "The space group and the ground state are the bulk crystal's, as are the sizes of the errors in the later notes, though their warnings about the method hold for the layer too."], "caution": "Some of these results are doubtful; see the notes after them.", "values": {"exfoliation_energy_meV_per_Å2": 14.5, "exfoliation_energy_meV_per_atom": 53, "layer_band_gap_eV": 1.03, "layer_gap_is_direct": true, "layer_valence_top_at": "M", "layer_conduction_bottom_at": "M", "layer_ionisation_energy_eV": [5.44, 6.05], "layer_electron_affinity_eV": [4.41, 5.01], "layer_step_in_vacuum_level_eV": 0.6, "layer_magnetic_order": "none", "layer_thickness_between_outermost_nuclei_Å": 3.49, "layer_strain_when_freed_percent": 0.0, "layer_spacing_in_the_crystal_Å": 6.24, "shortest_contact_between_layers_Å": 3.42}, "structure": {"free_layer": {"layer_group_in_its_standard_setting": "p3m1", "cell": {"a": 6.828, "b": 6.828, "gamma": 120.0}, "columns": ["element", "x", "y", "height_Å"], "atoms": [["Nb", 0.2784, 0.1392, -0.161], ["Nb", 0.8608, 0.1392, -0.161], ["Nb", 0.8608, 0.7216, -0.161], ["Se", 0.0, 0.0, 1.745], ["Cl", 0.1669, 0.3338, -1.745], ["Cl", 0.1669, 0.8331, -1.745], ["Cl", 0.6662, 0.8331, -1.745], ["Cl", 0.6667, 0.3333, -1.525], ["Cl", 0.002, 0.501, 1.147], ["Cl", 0.499, 0.501, 1.147], ["Cl", 0.499, 0.998, 1.147]], "relaxed_in": "r²SCAN+rVV10"}, "bulk_crystal": {"cell": {"a": 6.828, "c": 6.239}, "sites": [["Nb", "3d", 0.1394, 0.8606, 0], ["Se", "1a", 0, 0, 0.3031], ["Cl", "1b", "1/3", "2/3", 0.7809], ["Cl", "3d", 0.5002, 0.4998, 0.2138], ["Cl", "3d", 0.8317, 0.1683, 0.7497]], "relaxed_in": "r²SCAN+rVV10", "starting_structure": "a calculated one, made by putting other elements into a structure from the Materials Project or the Crystallography Open Database and relaxing it with the learned potential PET-OMat"}}, "ground_state": {"method": "r²SCAN+rVV10", "program": "dft", "energy_above_hull_meV_per_atom": 0, "magnetic_order": "none"}, "notes_on_the_results": {"notes": ["Where the edges lie is less sure than the gap, since other valleys may come close.", "The layer's gap in HSE06 isn't given, since that is set up only for a layer with a gap of its own whose two faces' vacuum levels differ by under 0.5 eV.", "The remaining notes are on the crystal's structure and ground state.", "At its size, the gap in r²SCAN+rVV10 is typically 20 to 40% too narrow, by our tests, and can be under half the real one."]}, "run_times": {"this_property": ["r²SCAN+rVV10 single point, 6 runs (11 atoms): from 14 s (16 k-points, cell with vacuum) to 38 s (150 k-points) on 4 vCPUs (Intel Xeon), summing to 2.3 min.", "r²SCAN+rVV10 single point, 5 runs (11 atoms, 150 k-points): 4 to 19 s each on 16 vCPUs, summing to 50 s.", "r²SCAN+rVV10 relaxation in a fixed cell, 2 runs (11 atoms, 25 k-points, cell with vacuum): 12 s (6 steps) and 12 s (5 steps) on 16 vCPUs (Intel Xeon).", "r²SCAN+rVV10 single point with band energies, 2 runs (11 atoms, 16 k-points, cell with vacuum): 22 s (bands at 10 k-points) and 25 s (bands at 14 k-points) on 4 vCPUs (Intel Xeon).", "Together these used 32 vCPU-minutes."]}}